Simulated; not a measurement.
{"formula": "SrNiO3", "space_group": "P6_3/mmc", "property": "Seebeck coefficient against doping and temperature", "of": {"carriers": "electrons"}, "method": {"name": "Boltzmann equation at a constant relaxation time, on HSE06's bands with spin–orbit coupling, as our own script fitted them to its levels and r²SCAN's", "program": "The DFT code and BoltzTraP2 26.3.1", "known_error": "In our only tests with gaps over 1 eV in r²SCAN, on three oxides and TiCoSb, whose gaps reach 2.2 eV, it fell short of all 14 measured coefficients, typically by a third."}, "notes": ["BoltzTraP2 interpolated the bands from 146 k-points that symmetry leaves distinct, and misses further points near the edges by about 4 meV.", "Each mass is that of one parabolic band with as many electrons and the same conductivity or Seebeck coefficient.", "The values without an axis are for grains of all orientations side by side.", "While one sign of carrier conducts, the coefficient depends on how the relaxation time changes with energy, and not on its length. The second set of values has scattering in proportion to the density of states, which in doped crystals missed measurements by more, nearly always falling short, and sometimes had the wrong sign.", "Doping only moves the Fermi level in the static crystal's bands, which is crude at 10²¹ per cm³. Phonon drag and polarons are left out, and whether the crystal can be so doped or so heated isn't calculated.", "The remaining notes are on the crystal's structure and ground state.", "In a compound of low-spin Fe, Co or Ni without moments, the gap in r²SCAN+U can be too wide as well as too narrow."], "caution": "Some of these results are doubtful; see the notes after them.", "values": {"net_doping_per_cm3": [1e+18, 1e+19, 1e+20, 1e+21], "seebeck_coefficient_microvolt_per_K": {"300 K": [-684, -486, -292, -121], "600 K": [-776, -578, -380, -191], "900 K": [-824, -626, -428, -233]}, "seebeck_coefficient_with_scattering_by_density_of_states_microvolt_per_K": {"300 K": [-616, -418, -227, -67], "600 K": [-711, -513, -316, -129], "900 K": [-765, -567, -369, -176]}, "seebeck_coefficient_by_axis_microvolt_per_K": {"a": {"300 K": [-683, -485, -290, -115], "600 K": [-768, -570, -372, -182], "900 K": [-819, -620, -423, -229]}, "c": {"300 K": [-685, -487, -294, -129], "600 K": [-784, -586, -389, -200], "900 K": [-830, -631, -433, -238]}}, "conductivity_over_relaxation_time_1e18_per_ohm_m_s": {"300 K": [0.019, 0.19, 1.9, 17], "600 K": [0.014, 0.14, 1.4, 13], "900 K": [0.011, 0.11, 1.1, 9.8]}, "conductivity_over_relaxation_time_by_axis_1e18_per_ohm_m_s": {"a": {"300 K": [0.016, 0.16, 1.6, 14], "600 K": [0.011, 0.11, 1.1, 9.9], "900 K": [0.0081, 0.081, 0.8, 7.3]}, "c": {"300 K": [0.027, 0.27, 2.6, 23], "600 K": [0.021, 0.21, 2.0, 19], "900 K": [0.016, 0.16, 1.6, 15]}}, "fermi_level_above_the_conduction_band_bottom_eV": {"300 K": [-0.14, -0.08, -0.02, 0.07], "600 K": [-0.35, -0.23, -0.11, 0.02], "900 K": [-0.58, -0.4, -0.22, -0.04]}, "conductivity_mass_in_electron_masses": {"300 K": [1.5, 1.5, 1.5, 1.7], "600 K": [2.0, 2.0, 2.0, 2.2], "900 K": [2.6, 2.6, 2.7, 2.9]}, "seebeck_mass_in_electron_masses": {"300 K": [4.4, 4.4, 4.4, 4.6], "600 K": [4.5, 4.5, 4.5, 4.4], "900 K": [4.3, 4.3, 4.3, 4.2]}, "highest_power_factor_over_relaxation_time_1e10_W_per_m_K2_s": {"300 K": 26, "600 K": 47, "900 K": 53}, "doping_at_that_power_factor_per_cm3": {"300 K": 7e+20, "600 K": 1e+21, "900 K": 1e+21}, "seebeck_coefficient_at_that_power_factor_microvolt_per_K": {"300 K": -149, "600 K": -191, "900 K": -233}, "gap_of_these_bands_eV": 3.02}, "structure": {"cell": {"a": 5.379, "c": 4.734}, "sites": [["Sr", "2c", "1/3", "2/3", 0.25], ["Ni", "2a", 0, 0, 0], ["O", "6h", 0.8459, 0.6918, 0.25]], "relaxed_in": "r²SCAN+U (U = 2.4 eV on Ni)", "starting_structure": "a calculated one from the Materials Cloud three-dimensional crystals database, as copied in the data set Massive Atomic Diversity"}, "ground_state": {"method": "r²SCAN+U", "program": "dft", "energy_above_hull_meV_per_atom": 17, "magnetic_order": "none"}, "notes_on_the_results": {"notes": ["The bands are r²SCAN's, corrected by a fit to HSE06's own levels at 81 k-points. Near the edges the fit misses a point that is left out of it by about 25 meV, on average.", "The bands have a gap of 3.02 eV, against a gap of 1.67 eV in r²SCAN with spin–orbit coupling.", "Within 0.3 eV of their bottom, the conduction bands have minima at a point near k = (0.5, 0, 0.36) (6 valleys), at Γ (one valley, 0.15 eV higher), at Γ (one valley, 0.20 eV higher) and at a point near k = (0.33, 0.33, 0.29) (4 valleys, 0.27 eV higher). Here k is in the reciprocal axes of the conventional cell. Near the valence band's top the fit misses one of HSE06's own levels by 69 meV. Valleys with a barrier of under 15 meV between them count as one.", "The highest power factor is sought among the dopings of 10¹⁷ to 10²¹ per cm³ that give the coefficient the carriers' own sign, and leave the Fermi level within 0.5 eV of the gap. At 600 and 900 K it is still rising at one of those limits.", "The remaining notes are on the crystal's structure and ground state.", "The crystal lies 17 meV per atom above another structure of this formula, one from our own calculations in space group Pnma."]}, "run_times": {"this_property": ["r²SCAN single point, 2 runs (10 atoms): 2 s (5×5×5 k-mesh) and 5 s (392 k-points) on 4 vCPUs (AMD EPYC).", "r²SCAN single point with band energies, 2 runs (10 atoms, 5×5×5 k-mesh): 6 s (bands at 23 k-points) and 19 s (bands at 70 k-points) on 4 vCPUs.", "r²SCAN+SOC single point with band energies, 5 runs (10 atoms, 5×5×5 k-mesh): from 11 s (bands at 40 k-points) to 28 s (bands at 21 k-points) on 16 vCPUs, summing to 1.7 min.", "r²SCAN+SOC single point with band energies (10 atoms, 5×5×5 k-mesh, bands at 9 k-points): 46 s on 4 vCPUs (AMD EPYC).", "Gaussian-process model of a hybrid's correction to the bands, 5 runs: 2 to 3 s each on 4 vCPUs (AMD EPYC), summing to 13 s.", "HSE06+SOC single point with band energies, 4 runs (10 atoms, 36 k-points, light settings): from 2.8 min (bands at 17 k-points) to 6.6 min (bands at 21 k-points) on 16 vCPUs, summing to 15 min.", "BoltzTraP2, band interpolation and Boltzmann transport (10 atoms, 12 bands, 146 irreducible k-points): 11 s on 4 vCPUs (AMD EPYC).", "BoltzTraP2, band interpolation and search for valleys (10 atoms, 12 bands, 146 irreducible k-points): 4 s on 4 vCPUs (AMD EPYC).", "Together these used 4.6 vCPU-hours."]}}